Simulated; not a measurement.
{"formula": "NaZnHP2O7", "space_group": "P-1", "property": "refractive index and optical absorption", "method": {"name": "r²SCAN by independent particles, moved to HSE06's gap, without excitons, local fields, phonons or spin–orbit coupling", "program": "dft", "known_error": "In our tests on 54 crystals with direct gaps over 1.2 eV, it missed the refractive index measured below the gap by 3% on average, while Abbe numbers were about a quarter too high, and absorption near the edge was often only half the measured."}, "notes": ["The onsets share the error of HSE06's gap. In our tests on 19 crystals other than halides to which it gave over 6 eV, HSE06 missed the measured gap, mostly an edge of absorption, by 0.65 eV on average, and was usually too narrow.", "The remaining notes are on the crystal's structure and ground state.", "The gap in r²SCAN is typically 20 to 30% too narrow, by our tests."], "structure": {"cell": {"a": 6.483, "b": 6.523, "c": 6.687, "alpha": 66.48, "beta": 83.99, "gamma": 87.51}, "sites": [["Na", "2i", 0.159, 0.3118, 0.239], ["Zn", "2i", 0.3528, 0.7177, 0.3769], ["H", "2i", 0.2143, 0.5772, 0.7972], ["P", "2i", 0.1412, 0.2615, 0.7196], ["P", "2i", 0.3784, 0.8352, 0.8647], ["O", "2i", 0.0372, 0.7648, 0.3968], ["O", "2i", 0.0903, 0.3829, 0.8708], ["O", "2i", 0.2094, 0.0149, 0.8777], ["O", "2i", 0.2943, 0.7292, 0.7162], ["O", "2i", 0.3303, 0.3648, 0.554], ["O", "2i", 0.3823, 0.6626, 0.0948], ["O", "2i", 0.4207, 0.048, 0.2477]], "relaxed_in": "r²SCAN", "starting_structure": "a measured one from the Crystallography Open Database"}, "values": {"refractive_index_at_long_wavelengths": 1.61, "electronic_permittivity": 2.6, "refractive_index_at_589_nm": 1.62, "refractive_index_at_589_nm_by_polarisation": {"at 40° from a": 1.61, "at 9° from c": 1.61, "at 44° from b": 1.65}, "birefringence_at_long_wavelengths": 0.044, "birefringence_at_589_nm": 0.045, "abbe_number": 81, "onset_of_direct_absorption_at_1_per_μm_eV": 7.45, "onset_above_band_gap_eV": 0.64, "onset_of_direct_absorption_at_10_per_μm_eV": 8.41, "direct_absorption_at_589_nm_per_μm": 0, "efficiency_of_an_ideal_solar_cell_0.5_μm_thick_by_direct_absorption_percent": 0.0}, "ground_state": {"method": "r²SCAN", "program": "dft", "energy_above_hull_meV_per_atom": 0, "magnetic_order": "none"}, "notes_on_the_results": {"notes": ["Every transition is moved up by 1.26 eV, which makes the least direct gap 6.91 eV, as in HSE06. The band gap in HSE06 is 6.81 eV, and without phonons nothing is absorbed between the two.", "The transition across r²SCAN's least direct gap, at Γ, is forbidden or nearly so: its Kane energy 2|p|²/m is under 0.01 eV. The first transition at that point whose mean Kane energy is 1 eV or more lies 1.18 eV higher.", "Direct absorption that is under 1 per μm, but can still matter in a thick piece, begins at the least direct gap of 6.91 eV.", "Some polarisation reaches 1 per μm at 7.31 eV, and at 7.63 eV all of them do, a spread of 0.32 eV. The first polarisation lies at 13° from b and the last at 44° from c, 82° apart.", "Up to 14 eV, the mean ε₂, smoothed by 0.1 eV, has a peak of 3.7 at 11.6 eV."]}, "run_times": {"this_property": ["HSE06 single point with band energies (24 atoms, 3×3×3 k-mesh, bands at 8 k-points): 32 s on 16 vCPUs (AMD EPYC).", "r²SCAN single point with independent-particle optics, 2 runs (24 atoms, 80 k-points): 17 s (1 k-point for the optics, 44 empty bands) and 3.4 min (65 empty bands, k·p interpolation between the k-points) on 16 vCPUs (AMD EPYC).", "Together these used 67 vCPU-minutes."]}}